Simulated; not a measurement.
{"formula": "Ba3SrS4", "space_group": "P4/mmm", "property": "Bader charges", "method": {"name": "r²SCAN+rVV10, with Bader's analysis of the density", "program": "our DFT code", "known_error": "In our tests on over 100 crystals, our DFT code's and VASP's mean charges of an element differed by 0.01 e in the median, and by about 0.3 e at most, in perchlorates, where our DFT code's match a calculation with all the electrons."}, "notes": ["Sites are numbered by element in the order of the structure's list, and are given only where an element's atoms differ by 0.05 e or more.", "A Bader charge is not an oxidation state: in a salt it's usually smaller, and in an alloy it also counts how the atoms share the space.", "Our own script averages the atoms' charges, and gives any maximum of the density on a bond between two like atoms of a non-metal or metalloid to those atoms.", "The remaining notes are on the crystal's structure and ground state.", "The gap in r²SCAN+rVV10 is typically 20 to 30% too narrow, by our tests."], "values": {"mean_charges_e": {"Ba": 1.45, "Sr": 1.55, "S": -1.48}, "charges_of_unlike_sites_e": {"S1": -1.46, "S2": -1.52, "S3": -1.47}, "mean_basin_volumes_Å3": {"Ba": 27.2, "Sr": 20.4, "S": 37.3}}, "structure": {"cell": {"a": 4.464, "c": 12.599}, "sites": [["Ba", "1a", 0, 0, 0], ["Ba", "2h", 0.5, 0.5, 0.254], ["Sr", "1b", 0, 0, 0.5], ["S", "1c", 0.5, 0.5, 0], ["S", "1d", 0.5, 0.5, 0.5], ["S", "2g", 0, 0, 0.2575]], "relaxed_in": "r²SCAN+rVV10", "starting_structure": "a calculated one from the Open Quantum Materials Database"}, "ground_state": {"method": "r²SCAN+rVV10", "program": "our DFT code", "energy_above_hull_meV_per_atom": 20, "magnetic_order": "none"}, "run_times": {"this_property": ["Our DFT code, r²SCAN+rVV10 single point with Bader charges (8 atoms, 144 k-points): 15 s on 4 vCPUs (AMD EPYC)."]}}